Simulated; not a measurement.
{"formula": "KRaGdWO6", "space_group": "F-43m", "property": "Mössbauer parameters", "of": {"nucleus": "155Gd"}, "method": {"name": "r²SCAN", "program": "dft", "known_error": "In our tests its isomer shifts missed 17 measured ones by 0.02 mm/s on average, of a range of 0.7."}, "notes": ["The parameters are for atoms at rest. Velocities are for the γ ray of 86.5 keV.", "The isomer shift is against a source in SmPd₃, from the density at the nucleus by a straight line that is fitted to the measured shifts of 17 sites. Thirteen of those sites are in closely related silicides, and none is in an oxide.", "The values leave out spin–orbit coupling.", "The remaining notes are on the crystal's structure and ground state.", "Nearly all the compounds of Ra from which the hull is built are copies of like elements' compounds, so a missing competing phase is likelier than usual.", "The gap in r²SCAN is typically 20 to 30% too narrow, by our tests.", "r²SCAN can choose the wrong magnetic order, or give one to a crystal that really has none."], "caution": "The crystal's structure or ground state is in some doubt; see the notes after the results.", "structure": {"cell": {"a": 8.445}, "sites": [["K", "4a", 0, 0, 0], ["Ra", "4b", 0.5, 0.5, 0.5], ["Gd", "4c", 0.25, 0.25, 0.25], ["W", "4d", 0.75, 0.75, 0.75], ["O", "24g", 0.5215, 0.25, 0.25]], "relaxed_in": "r²SCAN", "starting_structure": "a guess, made by putting other elements into another crystal's structure, with its cell estimated from like compounds, by learned potentials and a fit to DFT's volumes"}, "values": {"sites": {"Gd": {"isomer_shift_mm_per_s": 0.48, "quadrupole_coupling_mm_per_s": 0}}}, "ground_state": {"method": "r²SCAN", "program": "dft", "energy_above_hull_meV_per_atom": 0, "magnetic_order": "ferromagnetic", "kind_of_order_is_decided_in_this_method": false}, "notes_on_the_results": {"notes": ["No hyperfine field is given, since in our tests at Eu and Gd its contact part was 3 to 8 times the whole measured field.", "The remaining notes are on the crystal's structure and ground state.", "The magnetic order is undecided, since the lowest states are too close to rank with confidence.", "The gap depends on the order: in r²SCAN and on the same k-points, another state, with opposed spins and no net moment, has a gap that is 0.08 eV wider."]}, "run_times": {"this_property": ["r²SCAN single point with electric field gradients (10 atoms, 8×8×8 k-mesh, spin-polarised): 59 s on 4 vCPUs (Intel Xeon)."]}}